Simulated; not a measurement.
{"formula": "Sr2Pd15Bi2", "space_group": "R-3m", "property": "Bader charges", "method": {"name": "r²SCAN, with Bader's analysis of the density", "program": "our DFT code", "known_error": "In our tests on over 100 crystals, our DFT code's and VASP's mean charges of an element differed by 0.01 e in the median, and by about 0.3 e at most, in perchlorates, where our DFT code's match a calculation with all the electrons."}, "notes": ["Sites are numbered by element in the order of the structure's list, and are given only where an element's atoms differ by 0.05 e or more.", "A Bader charge is not an oxidation state: in a salt it's usually smaller, and in an alloy it also counts how the atoms share the space.", "Our own script averages the atoms' charges, and gives any maximum of the density on a bond between two like atoms of a non-metal or metalloid to those atoms.", "Electrons between the atoms, as in an electride, count as an atom's unless the density has a maximum there.", "The values leave out spin–orbit coupling."], "structure": {"cell": {"a": 9.354, "c": 13.794}, "sites": [["Sr", "6c", 0, 0, 0.3559], ["Pd", "9d", 0.5, 0, 0.5], ["Pd", "18f", 0.3077, 0, 0], ["Pd", "18h", 0.1644, 0.8356, 0.4882], ["Bi", "6c", 0, 0, 0.1087]], "relaxed_in": "r²SCAN", "starting_structure": "a calculated one from the Alexandria database"}, "values": {"mean_charges_e": {"Sr": 1.43, "Pd": -0.27, "Bi": 0.57}, "charges_of_unlike_sites_e": {"Pd1": -0.25, "Pd2": -0.24, "Pd3": -0.3}, "mean_basin_volumes_Å3": {"Sr": 17.9, "Pd": 18.0, "Bi": 21.0}}, "ground_state": {"method": "r²SCAN", "program": "our DFT code", "energy_above_hull_meV_per_atom": 78, "magnetic_order": "none"}, "run_times": {"this_property": ["Our DFT code, r²SCAN single point with Bader charges (19 atoms, 7×7×7 k-mesh): 31 s on 16 vCPUs (Intel Xeon)."]}}